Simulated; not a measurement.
{"material": "P6₃/mcm Ta₅N₆(10-12) on Pnma Cr₃C₂(001)", "family": "joints between two conductors", "design": {"substrate": "Cr3C2", "film": "Ta5N6", "fit": 1}, "method": "One abrupt interface between two stoichiometric slabs in vacuum, at 0 K, with the film strained to the substrate. Indices are on the axes of each space group's standard setting. Each crystal was relaxed beforehand in r²SCAN+rVV10 in VASP. The learned potential PET-MAD ranked its faces and endings, and with D3 chose the arrangement, and but for magnetic metals and some other magnets set the film's thinning and inner displacements and each slab's far face, which DFT holds as they are. r²SCAN+rVV10 in our DFT code (PAW, 480 eV, dipole correction) relaxed up to 6 Å on each side of the interface, and the same atoms of each slab alone, for up to three pairs of endings. The values are those of the pair with the highest work of separation less the cost of its two cuts, which is the potential's less what the bare slabs gain in DFT.", "check_against_measurements": {"summary": "The works were compared with published values for 30 pairs. The 6 pairs of solid elements, whose values rest on estimated surface energies, were 0.27 J/m² off (root mean square), but the 24 of a metal on a carbide, nitride or boride, mostly measured as liquid drops and then raised by 28% (the median by which the solid metals' calculated surface energies exceed their liquids' measured surface tensions), were 1.3 J/m² too high on average, and their differences hardly beat predicting none (1.15 against 1.26 J/m²). The work functions of 41 faces, nearly all of elements, were 0.31 eV off, and 0.11 eV too low on average. Works between other compounds, and the distance, are unchecked. About a fifth of the library was added after this comparison: most of its magnets, ordered alloys and semimetals, every crystal of over 24 atoms, and those with Pr, Nd or a noble gas.", "properties": {"work of separation": {"bar": "missed, with an error in a change of 1.18 J/m², against a bar of 0.45 and 1.44 for predicting no change", "least_change_taken_as_resolved": "1.45 J/m²"}, "contact potential": {"bar": "missed, with an error in a change of 0.41 eV, against a bar of 0.30 and 0.82 for predicting no change", "least_change_taken_as_resolved": "0.45 eV"}}}, "warnings": ["Cr₃C₂ is taken to have no magnetic order, and so has no spin here, whether or not r²SCAN would give it a moment.", "Nothing tests how far the two crystals would react in time, or whether this interface could be grown. Other faces, endings or oxygen contents can give very different values."], "substrate": {"formula": "Cr3C2", "space_group": "Pnma", "lattice_lengths_A": [5.432, 2.79, 11.383], "face": "(001)", "cells_in_the_ending": 1, "outer_planes_before_relaxing": "Cr, CrC at 0.4 Å, CrC at 1.8 Å, Cr at 2.2 Å", "on_the_relaxed_bare_face": "each element's outermost atom lies at a depth of 0.0 Å for Cr and 0.4 Å for C", "bare_work_function_eV": 4.79}, "film": {"formula": "Ta5N6", "space_group": "P6_3/mcm", "lattice_lengths_A": [5.175, 5.175, 10.404], "face": "(10-12)", "cells_in_the_ending": 1, "outer_planes_before_relaxing": "Ta₂N₂, N₂ at 0.5 Å, Ta₂N₂ at 0.9 Å, Ta₂N₂ at 1.5 Å", "on_the_relaxed_bare_face": "each element's outermost atom lies at a depth of 0.0 Å for N and 0.4 Å for Ta", "note": "The lattice lengths are the unstrained crystal's, and the bare levels the strained film's.", "bare_work_function_eV": 3.44}, "fit": "1 cell of Ta₅N₆(10-12) on 5 of Cr₃C₂(001), with [1-210] along [100], in 75.8 Å² and 188 atoms; the film is strained by +5.0% and +1.6% in the plane and −2.0% along its normal", "values": {"work_of_separation_J_per_m2": 3.45, "shortest_distance_across_A": 1.92, "contact_potential_eV": -1.35}, "standard_errors": {}, "definitions": {"work_of_separation_J_per_m2": "The energy to part the interface into two relaxed slabs, with the film still strained.", "shortest_distance_across_A": "The shortest distance between an atom of the substrate and one of the film.", "contact_potential_eV": "The film's work function less the substrate's, on the bare faces that join."}, "search": ["the learned potential PET-MAD, with D3's dispersion, relaxed 32 placings of 2 pairs of endings, and has a work of separation of 3.42 J/m² for this one", "Cr₃C₂ ends, before relaxing and in one cell of its face, in Cr, CrC at 0.4 Å, CrC at 1.8 Å, Cr at 2.2 Å", "Ta₅N₆ ends, before relaxing and in one cell of its face, in Ta₂N₂, N₂ at 0.5 Å, Ta₂N₂ at 0.9 Å, Ta₂N₂ at 1.5 Å"], "other_endings": ["in the same DFT with Cr₃C₂ ending in CrC, CrC at 0.9 Å, Cr at 2.3 Å, CrC at 2.7 Å, which ranks 0.94 J/m² behind: contact potential −0.86 eV and work of separation 2.51 J/m², with a bare work function of 4.29 eV for Cr₃C₂ and N–Cr nearest across (its joined cell's furthest atom, of C, moved 0.45 Å)"], "bonding": "shortest distance across 1.92 Å (N–Cr, the film's atom first); contacts within 1.17 times their covalent radii and 0.7 Å of both atoms' shortest: N–Cr 9.2 per nm² at 1.92–2.36 Å, Ta–C 2.6 per nm² at 2.26–2.33 Å, Ta–Cr 11.9 per nm² at 2.40–3.02 Å", "structure": {"cell_A": [[0.0, 5.432, 0.0], [-13.949, 0.0, 0.0], [0.0, 0.0, 38.4]], "symbols": "C Cr Cr C Cr Cr C C Cr Cr C Cr Cr C Cr Cr C C Cr Cr C Cr Cr C Cr Cr C C Cr Cr C Cr Cr C Cr Cr C C Cr Cr C Cr Cr C Cr Cr C C Cr Cr C Cr Cr C Cr Cr C C Cr Cr C Cr Cr C Cr Cr C C Cr Cr C Cr Cr C Cr Cr C C Cr Cr C Cr Cr C Cr Cr C C Cr Cr C Cr Cr C Cr Cr C C Cr Cr N N Ta Ta N N Ta Ta N N Ta Ta N N Ta Ta N N Ta Ta N N N N Ta Ta N N Ta Ta N N Ta Ta N N Ta Ta N N Ta Ta N N N N Ta Ta N N Ta Ta N N Ta Ta N N Ta Ta N N Ta Ta N N N N Ta Ta N N Ta Ta N N Ta Ta N N Ta Ta N N Ta Ta N N", "substrate_atoms": 100, "positions_from_the_learned_potential_A": [[-9.07, 3.15, 7.35], [-10.47, 1.8, 7.51], [-10.46, 4.4, 7.89], [-9.07, 0.46, 8.08], [-9.07, 2.8, 9.44], [-10.46, 0.76, 9.65], [-10.46, 4.19, 9.88], [-9.07, 1.32, 11.01], [-9.07, 4.73, 11.23], [-10.46, 2.66, 11.61], [-10.46, 4.89, 12.76], [-9.05, 1.03, 13.04], [-9.06, 3.76, 13.57], [-10.45, 2.19, 13.83], [-10.44, 5.41, 14.94], [-9.04, 2.11, 15.39], [-9.07, 4.09, 15.61], [-10.44, 1.45, 16.58], [-10.36, 3.53, 17.16], [-9.1, 0.18, 17.04], [-6.28, 3.15, 7.35], [-7.68, 1.8, 7.51], [-7.67, 4.4, 7.89], [-6.28, 0.46, 8.08], [-6.28, 2.8, 9.44], [-7.67, 0.76, 9.65], [-7.67, 4.19, 9.88], [-6.28, 1.32, 11.01], [-6.28, 4.73, 11.23], [-7.67, 2.66, 11.61], [-7.66, 4.89, 12.76], [-6.27, 1.02, 13.04], [-6.27, 3.7, 13.57], [-7.66, 2.17, 13.86], [-7.63, 5.43, 15.02], [-6.28, 2.0, 15.42], [-6.25, 4.04, 15.54], [-7.7, 1.52, 16.75], [-7.61, 3.56, 16.84], [-6.42, 0.13, 17.49], [-3.49, 3.15, 7.35], [-4.89, 1.8, 7.51], [-4.88, 4.4, 7.89], [-3.49, 0.46, 8.08], [-3.49, 2.8, 9.44], [-4.89, 0.76, 9.65], [-4.88, 4.19, 9.88], [-3.49, 1.32, 11.01], [-3.49, 4.73, 11.23], [-4.88, 2.66, 11.61], [-4.89, 4.87, 12.76], [-3.49, 1.0, 13.05], [-3.5, 3.72, 13.6], [-4.89, 2.15, 13.87], [-4.91, 5.39, 15.03], [-3.58, 2.0, 15.44], [-3.55, 4.05, 15.63], [-4.93, 1.41, 16.87], [-4.99, 3.48, 16.94], [-3.51, 0.03, 17.18], [-0.7, 3.15, 7.35], [-2.1, 1.8, 7.51], [-2.1, 4.4, 7.89], [-0.7, 0.46, 8.08], [-0.7, 2.8, 9.44], [-2.1, 0.76, 9.65], [-2.09, 4.19, 9.88], [-0.7, 1.32, 11.01], [-0.7, 4.73, 11.23], [-2.09, 2.66, 11.61], [-2.1, 4.87, 12.76], [-0.71, 1.0, 13.04], [-0.71, 3.71, 13.57], [-2.12, 2.17, 13.83], [-2.08, 5.34, 15.05], [-0.69, 1.98, 15.34], [-0.67, 4.01, 15.61], [-2.1, 1.29, 16.56], [-2.07, 3.37, 16.73], [-0.65, 0.32, 17.5], [-11.86, 3.15, 7.35], [-13.26, 1.8, 7.51], [-13.25, 4.4, 7.89], [-11.86, 0.46, 8.08], [-11.86, 2.8, 9.44], [-13.25, 0.76, 9.65], [-13.25, 4.19, 9.88], [-11.86, 1.32, 11.01], [-11.86, 4.73, 11.23], [-13.25, 2.66, 11.61], [-13.26, 4.88, 12.77], [-11.86, 1.02, 13.03], [-11.85, 3.76, 13.59], [-13.24, 2.18, 13.8], [-13.29, 5.35, 15.0], [-11.84, 2.08, 15.39], [-11.83, 4.04, 15.67], [-13.22, 1.3, 16.51], [-13.28, 3.37, 16.93], [-11.78, 0.09, 17.0], [-0.17, 5.34, 31.05], [-7.15, 0.49, 31.05], [-12.19, 0.59, 30.67], [-5.22, 5.23, 30.66], [-10.26, 5.05, 30.71], [-3.29, 0.78, 30.71], [-1.32, 1.34, 30.26], [-8.29, 4.49, 30.26], [-6.16, 3.44, 30.24], [-13.12, 2.38, 30.24], [-4.15, 2.54, 29.73], [-11.13, 3.29, 29.73], [-9.13, 2.52, 29.64], [-2.16, 3.31, 29.64], [-0.16, 3.97, 29.51], [-7.14, 1.85, 29.5], [-5.27, 0.69, 28.93], [-12.24, 5.14, 28.93], [-3.23, 5.16, 28.71], [-10.2, 0.67, 28.71], [-1.25, 0.62, 28.49], [-8.22, 5.22, 28.49], [-11.16, 2.49, 27.81], [-4.18, 3.35, 27.81], [-9.15, 3.37, 27.55], [-2.18, 2.47, 27.55], [-7.18, 2.38, 27.39], [-0.21, 3.46, 27.39], [-12.19, 4.27, 27.06], [-5.21, 1.56, 27.06], [-3.27, 0.64, 26.75], [-10.24, 5.19, 26.75], [-1.22, 5.24, 26.5], [-8.19, 0.59, 26.5], [-6.15, 5.22, 26.22], [-13.12, 0.61, 26.22], [-11.2, 1.53, 25.97], [-4.23, 4.3, 25.96], [-2.25, 3.44, 25.64], [-9.22, 2.4, 25.64], [-0.26, 2.44, 25.43], [-7.23, 3.39, 25.43], [-12.2, 3.32, 25.17], [-5.22, 2.51, 25.17], [-8.2, 5.23, 24.49], [-1.23, 0.61, 24.5], [-6.19, 0.68, 24.24], [-13.17, 5.16, 24.24], [-4.2, 5.11, 24.02], [-11.18, 0.72, 24.03], [-9.18, 1.59, 23.69], [-2.23, 4.24, 23.7], [-0.29, 3.35, 23.45], [-7.28, 2.51, 23.43], [-12.2, 2.52, 23.17], [-5.25, 3.33, 23.15], [-3.21, 2.5, 22.94], [-10.14, 3.34, 22.91], [-8.22, 4.29, 22.58], [-1.26, 1.59, 22.68], [-13.24, 0.74, 22.31], [-6.26, 5.14, 22.29], [-11.23, 5.12, 22.12], [-4.27, 0.74, 22.11], [-9.21, 0.58, 21.81], [-2.26, 5.28, 21.87], [-5.21, 2.59, 21.1], [-12.17, 3.3, 21.19], [-3.22, 3.47, 20.98], [-10.21, 2.37, 20.94], [-1.21, 2.38, 20.79], [-8.17, 3.46, 20.64], [-6.18, 4.45, 20.25], [-13.23, 1.48, 20.29], [-11.27, 0.61, 20.14], [-4.28, 5.31, 20.13], [-9.32, 5.13, 19.76], [-2.3, 0.68, 19.87], [-0.29, 5.27, 19.51], [-7.08, 0.65, 19.45], [-5.03, 1.69, 19.14], [-12.19, 4.27, 19.26], [-10.26, 3.28, 19.04], [-3.16, 2.58, 19.04], [-8.21, 2.29, 18.88], [-1.23, 3.47, 19.0], [-6.29, 3.47, 18.41], [-13.29, 2.66, 18.7]], "relaxed_positions_A": [[-9.07, 3.15, 7.35], [-10.47, 1.8, 7.51], [-10.46, 4.4, 7.89], [-9.07, 0.46, 8.08], [-9.07, 2.8, 9.44], [-10.46, 0.76, 9.65], [-10.46, 4.19, 9.88], [-9.07, 1.32, 11.01], [-9.07, 4.73, 11.23], [-10.46, 2.66, 11.61], [-10.46, 4.91, 12.75], [-9.06, 1.03, 13.04], [-9.06, 3.76, 13.57], [-10.45, 2.2, 13.84], [-10.43, 5.4, 14.94], [-9.04, 2.1, 15.38], [-9.07, 4.08, 15.6], [-10.44, 1.42, 16.57], [-10.35, 3.54, 17.15], [-9.11, 0.16, 17.06], [-6.28, 3.15, 7.35], [-7.68, 1.8, 7.51], [-7.67, 4.4, 7.89], [-6.28, 0.46, 8.08], [-6.28, 2.8, 9.44], [-7.67, 0.76, 9.65], [-7.67, 4.19, 9.88], [-6.28, 1.32, 11.01], [-6.28, 4.73, 11.23], [-7.67, 2.66, 11.61], [-7.67, 4.9, 12.76], [-6.27, 1.02, 13.03], [-6.27, 3.73, 13.57], [-7.66, 2.18, 13.86], [-7.65, 5.44, 15.0], [-6.27, 2.02, 15.42], [-6.26, 4.06, 15.56], [-7.69, 1.48, 16.74], [-7.64, 3.53, 16.87], [-6.36, 0.11, 17.42], [-3.49, 3.15, 7.35], [-4.89, 1.8, 7.51], [-4.88, 4.4, 7.89], [-3.49, 0.46, 8.08], [-3.49, 2.8, 9.44], [-4.89, 0.76, 9.65], [-4.88, 4.19, 9.88], [-3.49, 1.32, 11.01], [-3.49, 4.73, 11.23], [-4.88, 2.66, 11.61], [-4.88, 4.89, 12.76], [-3.49, 1.01, 13.05], [-3.49, 3.73, 13.58], [-4.89, 2.17, 13.86], [-4.89, 5.4, 15.03], [-3.56, 2.01, 15.4], [-3.54, 4.03, 15.61], [-4.91, 1.4, 16.83], [-4.95, 3.48, 16.93], [-3.48, 0.06, 17.17], [-0.7, 3.15, 7.35], [-2.1, 1.8, 7.51], [-2.1, 4.4, 7.89], [-0.7, 0.46, 8.08], [-0.7, 2.8, 9.44], [-2.1, 0.76, 9.65], [-2.09, 4.19, 9.88], [-0.7, 1.32, 11.01], [-0.7, 4.73, 11.23], [-2.09, 2.66, 11.61], [-2.1, 4.89, 12.76], [-0.71, 1.01, 13.04], [-0.71, 3.73, 13.58], [-2.11, 2.19, 13.83], [-2.1, 5.32, 15.03], [-0.71, 2.01, 15.35], [-0.71, 4.01, 15.65], [-2.11, 1.29, 16.55], [-2.13, 3.36, 16.82], [-0.69, 0.25, 17.35], [-11.86, 3.15, 7.35], [-13.26, 1.8, 7.51], [-13.25, 4.4, 7.89], [-11.86, 0.46, 8.08], [-11.86, 2.8, 9.44], [-13.25, 0.76, 9.65], [-13.25, 4.19, 9.88], [-11.86, 1.32, 11.01], [-11.86, 4.73, 11.23], [-13.25, 2.66, 11.61], [-13.26, 4.89, 12.75], [-11.86, 1.02, 13.04], [-11.85, 3.76, 13.59], [-13.25, 2.19, 13.82], [-13.28, 5.33, 15.0], [-11.84, 2.09, 15.39], [-11.82, 4.05, 15.67], [-13.24, 1.31, 16.51], [-13.27, 3.35, 16.91], [-11.8, 0.13, 17.0], [-0.18, 5.34, 31.06], [-7.15, 0.48, 31.06], [-12.2, 0.59, 30.68], [-5.22, 5.23, 30.68], [-10.27, 5.05, 30.72], [-3.29, 0.77, 30.72], [-1.32, 1.33, 30.27], [-8.3, 4.49, 30.27], [-6.17, 3.44, 30.25], [-13.13, 2.38, 30.25], [-4.16, 2.54, 29.74], [-11.13, 3.28, 29.74], [-9.14, 2.52, 29.66], [-2.16, 3.3, 29.66], [-0.17, 3.97, 29.52], [-7.14, 1.85, 29.51], [-5.27, 0.69, 28.94], [-12.25, 5.13, 28.94], [-3.24, 5.15, 28.72], [-10.21, 0.67, 28.72], [-1.26, 0.62, 28.5], [-8.23, 5.21, 28.5], [-11.16, 2.48, 27.83], [-4.19, 3.34, 27.82], [-9.15, 3.36, 27.56], [-2.18, 2.46, 27.56], [-7.19, 2.37, 27.4], [-0.21, 3.45, 27.4], [-12.19, 4.27, 27.07], [-5.21, 1.55, 27.07], [-3.28, 0.64, 26.76], [-10.25, 5.19, 26.76], [-1.22, 5.24, 26.51], [-8.2, 0.59, 26.51], [-6.15, 5.22, 26.23], [-13.13, 0.61, 26.23], [-11.2, 1.52, 25.98], [-4.24, 4.3, 25.97], [-2.25, 3.44, 25.65], [-9.23, 2.4, 25.65], [-0.26, 2.44, 25.44], [-7.23, 3.39, 25.44], [-12.2, 3.32, 25.18], [-5.22, 2.51, 25.18], [-8.21, 5.23, 24.5], [-1.24, 0.61, 24.51], [-6.2, 0.68, 24.25], [-13.18, 5.16, 24.25], [-4.21, 5.11, 24.03], [-11.18, 0.72, 24.04], [-9.19, 1.59, 23.68], [-2.23, 4.25, 23.71], [-0.31, 3.33, 23.46], [-7.29, 2.51, 23.44], [-12.2, 2.51, 23.2], [-5.24, 3.33, 23.16], [-3.18, 2.52, 22.93], [-10.12, 3.34, 22.93], [-8.21, 4.31, 22.56], [-1.25, 1.54, 22.65], [-13.23, 0.72, 22.33], [-6.25, 5.12, 22.28], [-11.21, 5.11, 22.14], [-4.25, 0.74, 22.13], [-9.18, 0.6, 21.82], [-2.23, 5.26, 21.86], [-5.16, 2.59, 21.11], [-12.14, 3.3, 21.22], [-3.2, 3.48, 20.96], [-10.19, 2.36, 20.94], [-1.19, 2.42, 20.81], [-8.15, 3.48, 20.65], [-6.12, 4.45, 20.21], [-13.17, 1.6, 20.34], [-11.26, 0.61, 20.18], [-4.25, 5.31, 20.17], [-9.3, 5.14, 19.75], [-2.24, 0.69, 19.85], [-0.24, 5.36, 19.45], [-7.05, 0.62, 19.41], [-5.0, 1.65, 19.08], [-12.23, 4.37, 19.2], [-10.25, 3.31, 19.06], [-3.1, 2.58, 19.01], [-8.22, 2.29, 18.86], [-1.18, 3.52, 19.02], [-6.26, 3.41, 18.43], [-13.22, 2.66, 18.7]], "largest_force_eV_per_A": 0.07}, "run_times": ["structure search with the learned potential PET-MAD and D3 (188 atoms): 453 s on 16 vCPUs (AMD EPYC).", "r²SCAN+rVV10 relaxation of a slab in our DFT code, 5 runs (88 to 188 atoms): 132 to 925 s each on 16 vCPUs (AMD EPYC, Intel Xeon).", "r²SCAN+rVV10 single point of a slab in our DFT code, 5 runs (88 to 188 atoms): 60 to 315 s each on 16 vCPUs (AMD EPYC, Intel Xeon)."]}